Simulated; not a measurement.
{"material": "amorphous Si₈₈H₁₂ at 2.258 g/cm³", "nominal_atomic_percent": {"H": 12.0, "Si": 88.0}, "how_its_cells_were_made": "Learned potentials (NEPs) cooled 6 melts of about 109 atoms (starting temperature 2000 to 2400 K) at 4.6 to 21 K/ps, at the stated density. Of several coolings of each, the amorphous one of lowest energy was annealed by the learned potential PET-MAD. The amorphous ones were 6 from NEP89. VASP, in r²SCAN+rVV10 without spin, then relaxed each glass's atoms at 0 K. Springs hindered gas molecules from forming while it was hot. The density is an input. So fast a quench leaves far more dangling bonds than a real film has, and the composition may really crystallise or unmix.", "cell": "Number 2 of 6. One cell's values scatter about the glass's.", "atoms_in_the_cell": {"H": 12, "Si": 94}, "structure": {"method": "A learned potential's quench, last relaxed in r²SCAN+rVV10 by our DFT code.", "cubic_cell_side_angstrom": 12.494, "positions_angstrom": {"H": [[8.74, 7.03, 8.99], [9.72, 5.11, 6.64], [9.06, 1.74, 8.96], [11.64, 4.47, 8.24], [1.7, 3.53, 11.4], [9.49, 4.9, 9.23], [10.84, 6.72, 8.24], [6.74, 0.14, 8.04], [12.14, 5.91, 5.12], [11.65, 3.46, 4.09], [11.42, 7.55, 5.74], [0.2, 3.33, 6.73]], "Si": [[10.2, 0.8, 9.26], [5.58, 1.37, 1.89], [2.3, 10.15, 3.8], [8.5, 8.97, 6.56], [4.67, 9.64, 7.78], [1.66, 4.11, 3.97], [3.96, 11.45, 9.08], [7.71, 11.04, 5.68], [5.09, 10.22, 1.56], [7.13, 10.81, 10.53], [2.98, 1.82, 7.28], [10.69, 7.98, 11.68], [2.79, 0.04, 4.23], [2.6, 0.76, 11.9], [0.04, 10.42, 10.74], [11.96, 5.83, 11.11], [5.01, 8.0, 0.75], [6.4, 5.85, 7.2], [11.04, 10.14, 3.96], [7.67, 4.7, 0.75], [11.69, 8.99, 5.92], [1.59, 8.97, 9.84], [4.35, 6.11, 6.11], [9.07, 8.08, 0.92], [9.76, 4.87, 2.06], [7.1, 1.77, 3.6], [10.09, 7.06, 2.81], [5.37, 10.82, 5.85], [6.01, 2.05, 5.62], [4.73, 7.41, 4.14], [10.38, 9.77, 7.65], [8.97, 0.53, 6.03], [6.91, 6.89, 3.59], [4.13, 3.2, 8.75], [6.29, 1.76, 10.92], [4.35, 0.45, 5.93], [0.86, 0.13, 10.49], [10.85, 5.46, 9.03], [4.62, 9.75, 3.88], [7.12, 0.8, 0.33], [3.35, 6.17, 10.69], [10.52, 2.68, 12.17], [11.47, 12.42, 3.59], [3.35, 1.37, 2.48], [8.71, 10.26, 3.66], [6.46, 3.91, 8.6], [3.27, 4.78, 1.37], [6.92, 10.99, 0.35], [7.14, 5.15, 5.05], [1.99, 0.09, 8.48], [0.69, 0.71, 4.95], [6.34, 3.56, 2.29], [12.38, 12.36, 1.46], [4.73, 8.04, 10.92], [1.42, 1.67, 1.17], [1.04, 3.94, 1.65], [3.3, 11.17, 0.33], [8.87, 10.35, 1.36], [7.83, 2.45, 7.06], [10.3, 11.89, 0.34], [9.42, 11.54, 10.65], [9.02, 4.09, 5.8], [10.73, 12.06, 7.33], [4.43, 4.46, 11.86], [0.78, 3.9, 10.26], [9.28, 1.34, 1.1], [1.35, 7.22, 11.4], [2.51, 8.64, 7.65], [2.48, 4.9, 8.88], [7.62, 7.55, 8.16], [8.67, 8.09, 4.37], [3.81, 3.54, 3.23], [3.44, 6.96, 2.2], [10.16, 3.42, 3.89], [1.41, 10.58, 1.54], [5.08, 4.11, 5.06], [4.04, 2.34, 10.96], [1.54, 7.8, 3.36], [0.54, 11.88, 6.81], [11.89, 1.93, 10.43], [6.05, 0.03, 9.38], [11.52, 4.55, 0.57], [1.12, 6.13, 4.98], [6.27, 8.89, 9.41], [1.33, 9.82, 6.0], [9.44, 1.24, 3.62], [6.72, 4.08, 11.06], [11.94, 8.41, 2.51], [1.26, 2.75, 5.84], [7.05, 6.92, 1.24], [3.44, 9.98, 10.83], [10.51, 9.62, 9.97], [2.25, 6.36, 7.04], [0.25, 8.9, 0.26]]}}, "density": {"method": "It's an input.", "g_per_cm3": 2.26}, "pressure": {"method": "The static pressure at that density, in r²SCAN+rVV10 by our DFT code.", "known_error": "It was within 1.5 GPa of VASP's in 19 films. It depends on the quench, and isn't a prediction of a deposited film's stress.", "gpa": 1.5}, "thermal_conductivity": {"method": "Calculated by the harmonic theory of Allen and Feldman, in r²SCAN+rVV10 without spin, by our plane-wave PAW DFT code. That relaxed the cell's atoms again at its volume, to 0.003 eV/Å, and found its force constants by perturbation theory, at 500 eV and the k-point (¼, ¼, ¼). They were interpolated to 4×4×4 wavevectors. The long-ranged forces of the Born charges are left out in this cell, where the filled and empty levels at that k-point, which may be a defect's, lie within 0.5 eV, and the levels there are smeared by 0.05 eV. A mode's diffusivity sums its couplings to the others by the heat flux, and we gave that sum's delta function a Gaussian's standard deviation of 1.1 meV, which is four spacings of the lower half of the modes. The modes have Bose–Einstein statistics, and the structure is frozen at every temperature. Anharmonicity, the long free paths of sound waves, any electrons' heat and a film's interfaces are left out.", "known_error": "It failed its check, and can read far too low. For 17 films of silicon nitride, silicon and carbon at room temperature, it gave a median 0.7 of the measured value, and 0.4 to 1.0 for eight in ten. It told them apart no better than one constant does. Hydrogenated silicon came out at a third of the measured value, and a bulk diamond-like carbon at under a tenth. Three carbon films read 0.8 to 1.5 at room temperature, and 0.4 to 0.9 at 100 K.", "cautions": ["Some of these results are doubtful; see the notes after them."], "at_300_k_w_per_m_k": 0.632, "along_x_y_and_z_at_300_k_w_per_m_k": [0.617, 0.618, 0.662], "by_temperature_w_per_m_k": {"100 K": 0.385, "150 K": 0.501, "200 K": 0.568, "250 K": 0.607, "300 K": 0.632, "400 K": 0.66, "500 K": 0.674, "600 K": 0.682}, "notes_on_the_results": {"cautions": ["In this cell, halving or doubling the Gaussian changes the value at 100 K by 12%."]}}, "run_times": ["r²SCAN+rVV10 relaxation, perturbation theory and Allen–Feldman sums in our DFT code (106 atoms): 1,588 s on 16 vCPUs (AMD EPYC)."]}